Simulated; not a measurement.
{"formula": "C15H9NO4S", "space_group": "P-1", "property": "effective masses", "method": {"name": "r²SCAN+rVV10 without spin–orbit coupling or phonons, as the bare bands' conductivity masses, averaged over each edge's carriers at 300 K", "program": "The DFT code and BoltzTraP2 26.3.1"}, "notes": ["A carrier's mass is the harmonic mean over directions.", "The distance to the next band is the least at one k-point, among the states within 0.1 eV of the edge.", "A density-of-states mass gives the effective density of states at 300 K, and can lie under the conductivity mass where a band isn't parabolic.", "Values are capped at 50 mₑ. A heavier mass is only rough, and the interpolation's noise can make it far too light.", "Coordinates of k are in the reciprocal axes of the conventional cell.", "The remaining notes are on the crystal's structure and ground state.", "In a crystal of molecules, the gap in r²SCAN+rVV10 was typically 35 to 45% narrower than by G₀W₀ in our tests."], "values": {"electron_mass_mₑ": 3.5, "electron_masses_by_direction_mₑ": {"at 12° from a": 1.9, "at 9° from b": 3.1, "normal to the ab plane": "over 50"}, "electron_density_of_states_mass_mₑ": 3.2, "effective_density_of_conduction_states_at_300_K_per_cm3": 1.4e+20, "conduction_bottom_at": "zone-boundary point k = (0.5, 0, 0)", "distance_to_the_next_conduction_band_eV": 0.05, "hole_mass_mₑ": 11, "hole_masses_by_direction_mₑ": {"at 6° from a": 4.5, "at 14° from the normal to the ac plane": 21, "normal to the ab plane": "over 50"}, "hole_density_of_states_mass_mₑ": 7.2, "effective_density_of_valence_states_at_300_K_per_cm3": 4.9e+20, "valence_top_at": "zone-boundary point k = (0, 0.5, −0.5)", "distance_to_the_next_valence_band_eV": 0.15}, "structure": {"cell": {"a": 6.024, "b": 7.822, "c": 14.332, "alpha": 100.27, "beta": 93.2, "gamma": 111.66}, "sites": [["C", "2i", -0.0038, 0.0509, 0.2069], ["C", "2i", 0.0508, 0.2576, 0.6212], ["C", "2i", 0.0403, 0.8929, 0.2344], ["C", "2i", 0.0568, 0.2802, 0.1065], ["C", "2i", 0.1042, 0.6541, 0.85], ["C", "2i", 0.1089, 0.1337, 0.1337], ["C", "2i", 0.1308, 0.2199, 0.7062], ["C", "2i", 0.1638, 0.8786, 0.749], ["C", "2i", 0.214, 0.7347, 0.777], ["C", "2i", 0.1961, 0.8539, 0.4286], ["C", "2i", 0.2119, 0.3888, 0.5776], ["C", "2i", 0.353, 0.1888, 0.0128], ["C", "2i", 0.3747, 0.3058, 0.7428], ["C", "2i", 0.4532, 0.4768, 0.6159], ["C", "2i", 0.4646, 0.5682, 0.3031], ["H", "2i", 0.1407, 0.5404, 0.8717], ["H", "2i", 0.1465, 0.4188, 0.5131], ["H", "2i", 0.2523, 0.9399, 0.6924], ["H", "2i", 0.2749, 0.5055, 0.2751], ["H", "2i", 0.3405, 0.6855, 0.7423], ["H", "2i", 0.3287, 0.9836, 0.0903], ["H", "2i", 0.4401, 0.2737, 0.8069], ["H", "2i", 0.4229, 0.4198, 0.4174], ["H", "2i", 0.4321, 0.8667, 0.5286], ["O", "2i", 0.1974, 0.8418, 0.2048], ["O", "2i", 0.2663, 0.7789, 0.4935], ["O", "2i", 0.3193, 0.0087, 0.4126], ["O", "2i", 0.495, 0.1714, 0.9586], ["N", "2i", 0.2692, 0.0868, 0.0809], ["S", "2i", 0.2211, 0.3605, 0.0164]], "relaxed_in": "r²SCAN+rVV10", "starting_structure": "a measured one from the Crystallography Open Database"}, "ground_state": {"method": "r²SCAN+rVV10", "program": "dft", "energy_above_hull_meV_per_atom": 210, "magnetic_order": "none"}, "notes_on_the_results": {"notes": ["Electrons, whose edge lies at the zone-boundary point k = (0.5, 0, 0): 1.95 mₑ at 12° from a, 3.12 at 9° from b and 60 normal to the ab plane, with a harmonic mean of 3.53. Their density-of-states mass, with all bands and valleys, is 3.20 mₑ. At the edge's own wavevector, the next band lies 0.10 eV higher. Among the states within 0.1 eV of the edge, that vertical distance falls to about 0.05 eV.", "Holes, whose edge lies at the zone-boundary point k = (0, 0.5, −0.5): 4.55 mₑ at 6° from a, 21.4 at 14° from the normal to the ac plane and 3900 normal to the ab plane, with a harmonic mean of 11.3. Their density-of-states mass, with all bands and valleys, is 7.21 mₑ. At the edge's own wavevector, the next band lies 0.17 eV lower. Among the states within 0.1 eV of the edge, that vertical distance falls to about 0.15 eV.", "The remaining notes are on the crystal's structure and ground state.", "Its volume ends 5% smaller than in the measured structure from which it began. The calculation leaves out thermal and zero-point expansion."], "on_the_method": {"known_error": "We have no test on crystals of molecules or on bands as narrow as its electrons' and holes', whose masses depend strongly on the functional, and whose real carriers often hop as small polarons."}}, "run_times": {"this_property": ["r²SCAN+rVV10 single point with band energies, 4 runs (60 atoms, 18 k-points): from 25 s (bands at 119 k-points) to 41 s (bands at 320 k-points) on 16 vCPUs, summing to 2.4 min.", "BoltzTraP2, band interpolation and Boltzmann transport (60 atoms, 4 bands, 137 irreducible k-points): 2 s on 4 vCPUs (Intel Xeon).", "Together these used 38 vCPU-minutes."]}}